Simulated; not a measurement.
{"fragment": "CHCHN", "formula": "C2H2N", "face": "Ni₂Al₃(10-11)", "about": "Part of a network of reactions for the thermal atomic layer deposition of Ni2Al3 on itself. The slab was cut from the crystal at rev-vdW-DF2's lattice (a = 4.023, c = 4.895 Å), and is 8.5 Å thick, with its lowest 56% of atoms held and Al outermost. In rev-vdW-DF2 it had the lowest surface energy of 27 endings of 9 low-index faces that aren't polar, each in its smallest cell, at chemical potentials midway between those of the film's equilibria with its two neighbouring solids. In rev-vdW-DF2's tests of this slab with Cl, CO and an adatom, a finer k-mesh than the energies' moved an energy of adsorption by up to 0.01 eV (0.9%), a wider cell (where the site was the same) by 0.01 eV (0.9%), and more held layers by 0.04 eV (2.9%), where the percentages are of those energies' mean size.", "method": "Plane-wave PAW DFT. rev-vdW-DF2 made the structures and vibrations, from starts that learned potentials proposed, and r²SCAN+rVV10, optB88-vdW and RPBE are single points on those structures. optB88-vdW is close kin to rev-vdW-DF2, so their agreement shows little, and RPBE has no dispersion, so it binds large fragments too weakly. A star marks what is adsorbed. Each fragment is alone in its cell on a clean face, where a film that grows is crowded and rough. Energies are electronic, with no zero-point energy unless they say so. The slab is Al60Ni30, with its lowest 50 atoms held, in a cell of 1.21 nm² by 25 Å, with a dipole correction. Its k-mesh is 2×2 shifted for structures and 3×3 for energies, which are extrapolated from a Gaussian smearing of 0.2 eV. Each energy had a search for lower electronic states. rev-vdW-DF2's also tested for a magnet, and the other methods have spin only where it found one. Free molecules and solids were relaxed in rev-vdW-DF2 too, in cells and meshes of their own, and each method has one cutoff for them and the slab. Atoms count as bonded within 1.22 times the sum of their covalent radii plus 0.1 Å, and hollows of different stacking aren't told apart. Wavenumbers are with the slab held still, so by the reduced mass the stretch of a bond to one of its atoms is too low, by up to about half where that atom is much the lighter.", "search": "The learned potential PET-MAD relaxed 112 starts, which were made by docking it at random sites. It then tried 64 changes to the lowest. Another learned potential relaxed 144 more starts. DFT relaxed 5 of the proposed structures.", "known_errors": ["Against 9 binding energies of H, O and small molecules on Ru, Rh and Ir, derived from measurements, the mean absolute error was 0.33 eV (29% of the mean size) in rev-vdW-DF2, 0.49 (43%) in r²SCAN+rVV10, 0.33 (29%) in optB88-vdW and 0.29 (25%) in RPBE. In rev-vdW-DF2, all of them were too strong. RPBE's error is mostly that of NH₃ and two alkanes, which it binds too weakly or not at all. In rev-vdW-DF2, 7 differences between them of over 0.2 eV (0.61 on average) were 25% off, and 100% had the right sign. So rev-vdW-DF2 missed our pass mark (0.2 eV and 25%, with differences under 50% off and 85% right in sign). Trends between faces are barely tested. No measured case had a halogen, a precursor or a large ligand, or was on Mo or a compound.", "A random 75 early fragments were searched again, about three times as hard and from another seed. In rev-vdW-DF2 that found a state over 0.1 eV lower (3% of a mean formation energy) in 6 of them, by at most 0.8 eV. The larger ones among them had had about 50 to 65 starts on PET-MAD, where later ones have 112."], "first_starts_that_became_something_else_on_PET-MAD": {"cyclo[CHCHN]*": 3, "CHCN* + H*": 3, "HCN* + CH*": 1}, "formation_energy_eV": {"reaction": "2 CH4(g) + NH3(g) → CHCHN* + 4.5 H2(g)", "rev-vdW-DF2": 1.43, "r²SCAN+rVV10": 1.67, "optB88-vdW": 1.24, "RPBE": 2.37, "range": "1.13 eV, 67% of their mean size (0.43 eV without RPBE)", "signs": "agree"}, "in_rev-vdW-DF2": {"bonded": "C to 2 Al; N to 2 Al", "bonds_to_the_slab_Å": {"C1–Al(s)": [2.0, 2.21], "N5–Al(s)": [1.86, 1.92]}, "own_bonds_Å": {"C1–H2": 1.1, "C1–C3": 1.39, "C3–H4": 1.11, "C3–N5": 1.35}, "bader_charge_e": -2.4, "bader_charges_e": {"C1": -1.07, "H2": 0.01, "C3": 0.43, "H4": 0.03, "N5": -1.81}, "work_function_eV": {"clean": 3.87, "with_it": 3.79}, "largest_move_of_a_slab_atom_Å": 0.37, "wavenumbers_cm-1": "168 213 292 375 419 474 690 804 921 1029 1238 1277 1407 2915 2994", "poses_and_their_eV_above_it_on_the_structures_mesh": [["C to 1 Al; N to 3 Al", -0.02], ["C to 2 Al; N to 2 Al", 0.0], ["C to 1 Al; N to 3 Al", 0.21]], "structure_Å": "C1 0.00 0.00 1.66; H2 0.36 -0.77 2.36; C3 0.09 1.32 2.07; H4 0.64 1.57 3.00; N5 -0.37 2.37 1.34; Al(s) 1.52 0.15 0.06; Al(s) -1.16 -0.49 0.11; Al(s) -1.82 2.35 0.07; Al(s) 0.79 3.11 0.09"}, "run_times": ["a search for a fragment's poses with the learned potential PET-MAD (95 atoms): 551 s on 16 vCPUs (AMD EPYC).", "relaxations with a learned potential, and not DFT (95 atoms): 23 s on one shared H100.", "rev-vdW-DF2 relaxation of a slab, 6 runs (90 to 95 atoms): 31 to 170 s each on 16 vCPUs (AMD EPYC, Intel Xeon).", "rev-vdW-DF2 single point on a slab, with a search for lower electronic states, 4 runs (90 to 95 atoms): 43 to 650 s each on 16 vCPUs (AMD EPYC, Intel Xeon).", "r²SCAN+rVV10 single point on a slab, with a search for lower electronic states, 2 runs (90 to 95 atoms): 135 to 221 s each on 16 vCPUs (AMD EPYC, Intel Xeon).", "optB88-vdW single point on a slab, with a search for lower electronic states, 2 runs (90 to 95 atoms): 32 to 73 s each on 16 vCPUs (AMD EPYC, Intel Xeon).", "RPBE single point on a slab, with a search for lower electronic states, 2 runs (90 to 95 atoms): 42 to 188 s each on 16 vCPUs (AMD EPYC, Intel Xeon).", "rev-vdW-DF2 force constants of an adsorbate by finite differences in the DFT code (95 atoms): 433 s on 16 vCPUs (AMD EPYC)."]}